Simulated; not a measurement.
{"formula": "NpPt6B2", "space_group": "P6/mmm", "property": "relaxed structure and formation energy", "method": {"name": "r²SCAN", "program": "dft", "known_error": "On compounds of Pa to Cm in our tests, with or without rVV10, it missed over 50 measured formation enthalpies by 0.07 to 0.08 eV per atom and 147 volumes by 2.2% on average."}, "notes": ["A learned potential took the relaxation's first steps, and DFT finished it. No distortion of lower symmetry was looked for, except any that an order of spins or orbitals brings, so the crystal may be unstable against one.", "The values with spin–orbit coupling rest on a further run, with no atom moved and the spins started along c. All the others leave it out. With Pa to Cm we haven't tested the coupling's effect on the formation energy against measurement, and it can differ much between functionals and between programs.", "The hull is built from a list of measured and predicted phases of these elements, in the same method. Most of those were relaxed by a learned potential and then loosely by DFT, which in a few left the potential's cell as it was.", "In our tests the cohesive energies of 22 transition metals missed by 0.4 eV per atom on average, and a compound carries its elements' errors in proportion.", "In our tests the cohesive energies of Th to Cm missed by up to 1 eV per atom.", "The states at the Fermi level are averaged over about 0.1 eV.", "Our list of phases has no other structure of this formula, so none was compared.", "A partly filled 5f shell has several states in r²SCAN, and a calculation can end in one that is up to 0.1 eV per atom above the lowest, with another gap and another ranking of the magnetic orders. In our tests, r²SCAN's volumes for metals with moments on uranium, plutonium or americium ran from 6% too small to 15% too large.", "The moments on neptunium are the spins alone, without the orbital moment, which opposes the spin and is usually as large or larger. The real moments on neptunium, and their order, may be quite different, and in many such metals they vanish.", "Neptunium has no stable isotope, so this crystal is radioactive.", "DFT can miss strong correlation in the 5f bands of neptunium, so the real states at the Fermi level may be quite different.", "r²SCAN can give a metal moments that are too large, or that the real one lacks, and can choose the wrong order."], "structure": {"cell": {"a": 5.581, "c": 5.544}, "sites": [["Np", "1a", 0, 0, 0], ["Pt", "6i", 0.5, 0, 0.2469], ["B", "2d", "1/3", "2/3", 0.5]], "relaxed_in": "r²SCAN", "before_relaxation": {"source": "a guess, made by putting other elements into another crystal's structure, and relaxing or resizing it with learned potentials", "space_group": "P6/mmm", "cell": {"a": 5.586, "c": 5.532}, "sites": [["Np", "1a", 0, 0, 0], ["Pt", "6i", 0.5, 0, 0.2451], ["B", "2d", "1/3", "2/3", 0.5]]}}, "values": {"formation_energy_eV_per_atom": -0.658, "energy_above_hull_meV_per_atom": 0, "cohesive_energy_eV_per_atom": 6.31, "band_gap_eV": 0.0, "states_at_fermi_level_per_eV_per_atom": 0.34, "unenhanced_sommerfeld_coefficient_mJ_per_K2_per_mol_of_atoms": 0.8, "density_g_per_cm3": 15.87, "volume_Å3_per_atom": 16.62, "magnetic_order": "antiferromagnetic", "kind_of_order_is_decided_in_this_method": true, "net_moment_μB_per_formula_unit": 0.0, "formation_energy_with_spin_orbit_eV_per_atom": -0.614, "band_gap_with_spin_orbit_eV": 0.0, "states_at_fermi_level_with_spin_orbit_per_eV_per_atom": 0.39, "dimensions_of_bonding": 3, "is_polar": false, "nearest_neighbours_Å": {"Pt–B": 2.14, "Np–Pt": 3.11}, "neighbours": {"Np": "12 Pt at 3.11 Å", "Pt": "2 B at 2.14 Å (98° apart), 6 Pt (1 at 2.74, 4 at 2.79 and 1 at 2.81 Å) and 2 Np at 3.11 Å", "B": "6 Pt at 2.14 Å [BPt₆ trigonal prism]"}, "lowest_mixture_of_other_formulas": [{"formula": "Pt2B", "space_group": "Pnnm", "share_of_atoms": 0.417, "formation_energy_eV_per_atom": -0.285, "structure_is_by_analogy": true}, {"formula": "NpPt3B", "space_group": "P4mm", "share_of_atoms": 0.417, "formation_energy_eV_per_atom": -0.844, "structure_is_by_analogy": true}, {"formula": "NpPt5", "space_group": "P6/mmm", "share_of_atoms": 0.167, "formation_energy_eV_per_atom": -0.658, "structure_is_by_analogy": true}], "energy_above_that_mixture_meV_per_atom": -78}, "notes_on_the_results": {"notes": ["The formation energy is relative to α-Np, fcc Pt and α-rhombohedral B.", "The relaxed crystal is itself among the listed phases, one built by analogy with a form of ThPt₆B₂."]}, "run_times": {"relaxation_and_ground_state": ["The learned potential PET-OMat, first guess at the structure, which DFT may not use (9 atoms): 8 s on 4 vCPUs (AMD EPYC).", "r²SCAN single point, 7 runs (9 atoms, spin-polarised): from 23 s (336 k-points, light settings) to 63 s (9×9×9 k-mesh) on 4 vCPUs, summing to 5.0 min.", "r²SCAN single point, 5 runs (spin-polarised): from 17 s (18 atoms, 168 k-points, light settings) to 43 s (36 atoms, 96 k-points, light settings) on 16 vCPUs, summing to 2.8 min.", "r²SCAN relaxation, 4 runs (spin-polarised): from 39 s (9 atoms, 810 k-points, 4 steps) to 3.2 min (18 atoms, 405 k-points, 4 steps) on 16 vCPUs, summing to 6.2 min.", "r²SCAN single point with band energies (18 atoms, 405 k-points, bands at 76 k-points, spin-polarised): 2.1 min on 16 vCPUs (Intel Xeon).", "r²SCAN single point with density of states (18 atoms, 81 k-points, 648-point k-mesh for the density of states, spin-polarised): 24 s on 16 vCPUs (AMD EPYC).", "r²SCAN+SOC single point with density of states (18 atoms, 81 k-points, 648-point k-mesh for the density of states): 3.5 min on 16 vCPUs (AMD EPYC).", "Together these used 4.4 vCPU-hours."]}}